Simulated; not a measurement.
{"formula": "EuFe4Al8", "space_group": "I4/mmm", "property": "Bader charges", "method": {"name": "r²SCAN, with Bader's analysis of the density", "program": "our DFT code", "known_error": "In our tests on over 100 crystals, our DFT code's and VASP's mean charges of an element differed by 0.01 e in the median, and by about 0.3 e at most, in perchlorates, where our DFT code's match a calculation with all the electrons."}, "notes": ["Sites are numbered by element in the order of the structure's list, and are given only where an element's atoms differ by 0.05 e or more.", "A Bader charge is not an oxidation state: in a salt it's usually smaller, and in an alloy it also counts how the atoms share the space.", "Our own script averages the atoms' charges, and gives any maximum of the density on a bond between two like atoms of a non-metal or metalloid to those atoms.", "Electrons between the atoms, as in an electride, count as an atom's unless the density has a maximum there.", "The remaining notes are on the crystal's structure and ground state.", "r²SCAN puts Eu's filled 4f levels too high, which narrows the gap of a compound of divalent Eu or closes it, and its volume can be 5% too small. It also binds trivalent Eu too weakly, by about 0.6 eV for each Eu atom beyond its usual error, in our test against measurement.", "r²SCAN can give a metal moments that are too large, or that the real one lacks, and can choose the wrong order."], "structure": {"cell": {"a": 8.8, "c": 5.015}, "sites": [["Eu", "2a", 0, 0, 0], ["Fe", "8f", 0.25, 0.25, 0.25], ["Al", "8i", 0.3421, 0, 0], ["Al", "8j", 0.2747, 0.5, 0]], "relaxed_in": "r²SCAN", "starting_structure": "a calculated one from the Materials Project"}, "values": {"mean_charges_e": {"Eu": 1.16, "Fe": -1.65, "Al": 0.68}, "charges_of_unlike_sites_e": {"Al1": 0.56, "Al2": 0.8}, "mean_basin_volumes_Å3": {"Eu": 17.7, "Fe": 19.4, "Al": 12.4}}, "ground_state": {"method": "r²SCAN", "program": "our DFT code", "energy_above_hull_meV_per_atom": 0, "magnetic_order": "ferrimagnetic"}, "run_times": {"this_property": ["Our DFT code, r²SCAN single point with Bader charges (13 atoms, 500 k-points, spin-polarised): 41 s on 16 vCPUs (AMD EPYC)."]}}